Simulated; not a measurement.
{"formula": "Ce6Si4S17", "space_group": "P-1", "property": "a calculation that gave no result", "of": "relaxed structure and ground state", "method": {"name": "r²SCAN", "program": "VASP 6.6.1", "in_general": "The crystal is relaxed with density functional theory in VASP, a plane-wave PAW code, using r²SCAN, a meta-GGA functional, with spin. DFT starts from a learned potential's guess (PET-MAD or PET-OMat) where that lies near the starting structure, and from the starting structure too where the guess goes far. A few collinear magnetic orders are tried wherever a moment survives, and the relaxation keeps the starting symmetry unless such an order lowers it. All this is at 0 K, for perfectly ordered crystals, without zero-point energy, spin–orbit coupling, a Hubbard U or long-range dispersion forces. VASP gives the energies, forces and stresses, and our own optimiser moves the atoms and the cell, with the stress corrected for the finite cutoff."}, "notes": ["Its times may leave out other runs that it had begun."], "structure": {"relaxed_in": null, "starting_structure": "a measured one from the Crystallography Open Database", "before_relaxation": {"space_group": "P-1", "cell": {"a": 8.958, "b": 10.002, "c": 14.265, "alpha": 82.19, "beta": 86.89, "gamma": 89.51}, "sites": [["Ce", "2i", 0.0225, 0.2687, 0.4591], ["Ce", "2i", 0.0816, 0.5789, 0.1666], ["Ce", "2i", 0.1061, 0.8846, 0.8183], ["Ce", "2i", 0.3303, 0.9135, 0.3421], ["Ce", "2i", 0.372, 0.569, 0.6733], ["Ce", "2i", 0.4467, 0.2395, 0.0006], ["Si", "2i", 0.2311, 0.9382, 0.0987], ["Si", "2i", 0.25, 0, 0.5846], ["Si", "2i", 0.2513, 0.559, 0.9227], ["Si", "2i", 0.2735, 0.5567, 0.3949], ["S", "2i", 0.0097, 0.8719, 0.1133], ["S", "2i", 0.0137, 0.9964, 0.6229], ["S", "2i", 0.0422, 0.6473, 0.9524], ["S", "2i", 0.0718, 0.6453, 0.721], ["S", "2i", 0.1059, 0.7, 0.346], ["S", "2i", 0.1841, 0.4821, 0.5327], ["S", "2i", 0.2477, 0.1134, 0.1681], ["S", "2i", 0.2585, 0.3851, 0.8502], ["S", "2i", 0.2946, 0.8095, 0.5402], ["S", "2i", 0.2972, 0.4107, 0.3047], ["S", "2i", 0.3117, 0.1351, 0.4627], ["S", "2i", 0.3215, 0.9808, 0.9572], ["S", "2i", 0.3407, 0.5015, 0.0567], ["S", "2i", 0.3555, 0.0297, 0.7074], ["S", "2i", 0.3674, 0.7844, 0.1666], ["S", "2i", 0.3855, 0.7114, 0.8395], ["S", "2i", 0.4818, 0.652, 0.3981]]}}, "notes_on_the_results": {"notes": ["It was stopped before it finished."]}, "run_times": {"this_calculation": ["The learned potential PET-MAD, first guess at the structure, which DFT may not use (54 atoms): 14 s on 4 vCPUs (Intel Xeon).", "VASP, r²SCAN single point (54 atoms, 4 k-points, spin-polarised, light settings): 4.6 h on 16 vCPUs (AMD EPYC).", "The learned potential PET-OMat, finite-difference Hessian to precondition DFT's relaxation (54 atoms): 31 s on 4 vCPUs (AMD EPYC).", "VASP, r²SCAN relaxation, unfinished (54 atoms, 12 k-points, spin-polarised): 5.0 h on 32 vCPUs (Intel Xeon).", "Together these used 233 vCPU-hours."]}}